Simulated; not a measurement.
{"defect": "a vacancy of O", "place": "2.0 Å from the electrode's outer plane at interface 2", "stack": "monoclinic ZrO₂(010) between TiN(001) electrodes with 5.5 more O per nm²", "series": ["A vacancy of O (3-fold in the interior), in a stack of monoclinic ZrO₂(010) between TiN(001) electrodes with 5.5 more O per nm², by its depth", "A vacancy of O at the interface, for monoclinic ZrO₂ between electrodes, by the electrode", "A vacancy of O (4-fold in the interior), in a stack of monoclinic ZrO₂(010) between TiN(001) electrodes with 5.5 more O per nm², by its depth"], "model": "The clean cell has 300 atoms and an area of 108 Å², with sides of 10.7 and 10.8 Å. It repeats the electrode and the oxide with no vacuum, so it's a shorted capacitor with two interfaces, whose outer planes of metal are 22.0 Å apart. The electrode is 5 atomic planes of rock-salt TiN(001). It's strained by +3.3% and −2.3% in the plane, to fit the oxide, which has r²SCAN's lattice. The oxide has 6 O atoms beyond its formula for each interface. From interface 1 to 2, its planes of 8 cations have 14, 16, 16, 16, 16, 16, 16 and 14 O atoms before, between and after them. The learned potential PET-MAD annealed its faces from 2200 K, with springs that kept the electrode whole and the layers from mixing. r²SCAN took the lowest of 3 such stacks, tried 14 local disturbances on it (none of the last round lowered it by over 0.06 eV), and relaxed its atoms and period. It is one model, and a real interface has many structures.", "method": "Plane-wave PAW DFT, with waves that fade out about a cutoff of 510 eV and end at 561, a shifted 2×2×1 k-mesh and 0.2 eV of Gaussian smearing, extrapolated to none. The meta-GGA r²SCAN relaxed all the atoms. The screened hybrid HSE06, the meta-GGA LAK and the GGA PBEsol are single points on its structures. Each functional's last run had a search for lower electronic states, and a free spin unless a note says otherwise. A hybrid gives the oxide the widest gap of these, and is the least suited to the metal. The learned potential PET-MAD relaxed 8 starts at this site. r²SCAN relaxed 1 of the resulting forms. Before r²SCAN's lowest form was chosen, another learned potential relaxed 64 distortions of the best so far, which gave no new form to try. The lattice is the clean stack's. Every formation energy includes r²SCAN's step to a 4×4×1 mesh, which is +0.12 eV. The oxide's band edges are its bulk's in the same functional, lined up by the potential at its inner atoms. The cell is neutral, so any charge on the defect comes from the electrodes, whose Fermi level sets it. Every value is for this cell's 9.2 × 10¹³ defects per cm², with no correction to a lone defect. Inside the oxide that density favours smaller charges, lowers a positive defect's levels and raises a negative one's. No value has vibrations or temperature.", "known_errors": "Against 10 measured barriers for electrons, in stacks with stoichiometric interfaces, HSE06 was 1.34 eV off on average (42% of their size), mostly too low. That failed our check, as it did no better between like cases than predicting no change. Against 8 measured barriers for electrons, in stacks with oxidised interfaces, HSE06 was 0.80 eV off on average (25% of their size), mostly too low. That failed our check, as it did no better between like cases than predicting no change. A defect's shift of the barrier had the measured sign in 9 of 9 cases in HSE06, as a median over sites, though 7 of those medians were under 0.1 eV. No formation energy or size of a shift was checked. Where this model's barriers differ from a real gate's, a defect inside the oxide can take another charge there, and its energy differs by about its charge times that. In r²SCAN, doubling the cell's area (at one k-point) lowered the formation energies of charged defects inside the oxide by 0.07 to 0.21 eV in HfO₂ (four cases, averaging 3.5% of their mean size) and by 0.4 to 0.5 eV in SiO₂ (three, 23%). It moved two in amorphous Al₂O₃ by −0.1 and +0.7 eV, the second of which had rebuilt the small cell's glass, and two at an interface by up to 0.06 eV. A harder search, from other random starts, agreed within 0.02 eV in 22 of 23 sampled cases, and lowered one O vacancy in a glass by 1.4 eV (23%). Both used only PET-MAD. Further starts from another learned potential lowered 5 of 50 cases by over 0.1 eV, by a median of 0.4 eV (19%) and up to 4.8, and the method says whether this case had those. No search annealed, so a lower form can still be missed, above all in a glass.", "notes": ["In every relaxation with r²SCAN the vacancy hopped or its surroundings rebonded, so those values are of what it became. The place, bonds and peaks given are the first site's, and it may now lie several Å from there.", "In r²SCAN the bonding also changed over 5 Å from the defect (7 bonds), which is particular to this model, and the bands' shifts include that dipole. Atoms there moved by up to 1.5 Å, so in another cell the energy could differ by half an eV or more."], "conventions": "A formation energy exchanges atoms with O₂ molecules. Edges and peaks count from the Fermi level, and the near atoms' places from the defect, with z rising through the oxide from interface 1 to 2. The barrier runs from the Fermi level to the oxide's conduction edge. The bands' shift fades towards a far electrode because the two are shorted. A peak is one in the density of Kohn–Sham states on the oxide's atoms near the defect, between −5 and +2.8 eV, and isn't a charge transition level. An orbital of both spins that lay wholly on those atoms would count as two states. The energy of moving this site's O atom elsewhere is the vacancy's formation energy plus that of the O in its new place, in a separate cell with r²SCAN's structure, so the two don't interact. A negative scavenging energy means that the electrode's interior would take it. An O that is added at the interface often takes another's site and pushes that one along it or into the oxide, so its energy depends on this model's structure.", "the_site_in_the_clean_stack_in_r²SCAN": [{"atom": "O288", "bonds_angstrom": ["Ti 1.95", "Zr 2.11", "Zr 2.18"], "bader_charge": -1.29}], "formation_energy_eV": {"HSE06": 2.65, "LAK": 2.74, "r²SCAN": 2.78, "PBEsol": 2.46}, "scavenging_energies_eV": {"on an inner site of the electrode's N, which is pushed towards the interface or into it": {"HSE06": 1.73, "LAK": 2.05, "r²SCAN": 1.92, "PBEsol": 1.47}, "in a vacancy of N that the electrode already has": {"HSE06": -1.81, "LAK": -1.99, "r²SCAN": -2.07, "PBEsol": -2.05}}, "moving_its_O_to_the_nearer_interface_eV": {"HSE06": 1.04, "LAK": 0.78, "r²SCAN": 0.91, "PBEsol": 0.94}, "electron_barrier_of_the_clean_interface_eV": {"HSE06": 1.81, "LAK": 1.55, "r²SCAN": 1.52, "PBEsol": 1.3}, "agreement_of_the_functionals": {"formation_energy": "the same sign in all, with a spread of 0.32 eV, or 12% of its mean size"}, "relaxed_structure": {"r²SCAN": {"bonds_angstrom": {"Ti14": {"O300": 1.85, "N2": 2.11, "N3": 2.12, "N21": 2.13, "N10": 2.2, "N30": 2.34}, "Zr277": {"O281": 1.92, "O269": 2.04, "O266": 2.07, "O299": 2.15, "O261": 2.2, "O285": 2.28}, "Zr276": {"O272": 2.09, "O300": 2.11, "O284": 2.15, "O259": 2.15, "O295": 2.17, "O262": 2.29, "O297": 2.39}}, "distances_across_the_vacancy_angstrom": {"Zr277–Zr276": {"now": 4.15, "clean": 3.42}, "Ti14–Zr276": {"now": 3.51, "clean": 3.64}, "Ti14–Zr277": {"now": 4.22, "clean": 3.68}}, "new_bonds_between_host_atoms_angstrom": {"Ti14–O300": 1.85, "Ti16–O298": 2.09, "Ti18–N34": 2.2, "Ti19–N35": 2.18, "O259–Zr279": 2.31, "O260–Zr280": 2.33, "Zr275–O287": 2.35, "Zr276–O295": 2.17, "Zr276–O297": 2.39, "Zr277–O285": 2.28, "Zr278–O297": 2.35, "Zr279–O298": 2.68, "Zr280–O283": 2.13}, "broken_bonds_angstrom": {"Ti16–N32": 2.74, "Ti18–O297": 3.61, "Ti19–O284": 3.22, "Ti19–O300": 3.24, "O263–Zr279": 3.14, "O264–Zr280": 3.4, "O266–Zr276": 2.84, "Zr273–O281": 3.75, "Zr274–O296": 3.3, "Zr279–O283": 3.59, "Zr280–O298": 4.22}, "largest_move_of_a_host_atom_angstrom": {"within 5 Å": 1.65, "beyond": 1.53}, "near_atoms_angstrom": {"O300": [1.07, -0.03, -0.01], "Ti14": [0.79, -0.17, 1.82], "O281": [-1.07, -1.75, 0.24], "Zr276": [0.99, 1.79, -1.09], "O295": [-0.76, 2.38, 0.06], "N3": [-1.26, 0.27, 2.15], "O266": [-0.84, 0.05, -2.39], "Zr277": [-2.16, -0.92, -1.11], "N21": [1.09, 1.92, 2.11], "O262": [1.88, 0.19, -2.46], "Ti15": [-1.52, -1.88, 1.99], "Ti24": [-0.98, 2.31, 2.02], "N10": [0.5, -2.31, 2.19], "Zr278": [3.05, -0.76, -0.88], "O299": [-3.24, 0.53, 0.05], "O282": [2.39, -2.52, 0.09], "O297": [3.16, 1.47, -0.15], "N2": [2.84, -0.56, 2.09], "O259": [-0.36, 2.66, -2.52], "O284": [1.7, 3.6, -0.17], "O269": [-2.12, -2.54, -2.35], "N30": [0.77, -0.16, 4.15], "O272": [2.37, 2.67, -2.38], "O261": [-3.55, 0.03, -2.53], "O285": [-3.68, -2.35, -0.18]}}}, "electrons": {"HSE06": {"oxide_edges_nearest_the_defect_in_the_clean_stack_eV": {"valence": -3.4, "conduction": 1.81}, "those_edges_as_the_layer_of_defects_shifts_them_eV": {"valence": -3.47, "conduction": 1.74}, "peaks_that_it_adds_in_that_gap": "none found", "bader_electrons_gained_by_the_electrode": 1.02, "bader_charges": {"Ti14": 2.12, "Zr277": 2.71, "Zr276": 2.73}, "their_changes_from_the_clean_stack": {"Ti14": -0.01, "Zr277": 0.01, "Zr276": 0.0}, "spin_on_the_near_atoms_muB": 0.0, "shift_of_the_oxide's_bands_eV_by_distance_from_that_interface": {"5 Å": -0.07, "8 Å": -0.08, "11 Å": -0.08, "15 Å": -0.06, "18 Å": -0.05}}, "LAK": {"oxide_edges_nearest_the_defect_in_the_clean_stack_eV": {"valence": -2.73, "conduction": 1.55}, "those_edges_as_the_layer_of_defects_shifts_them_eV": {"valence": -2.81, "conduction": 1.47}, "peaks_that_it_adds_in_that_gap": "none found", "bader_electrons_gained_by_the_electrode": 1.01, "bader_charges": {"Ti14": 2.12, "Zr277": 2.7, "Zr276": 2.72}, "their_changes_from_the_clean_stack": {"Ti14": -0.01, "Zr277": 0.01, "Zr276": -0.01}, "spin_on_the_near_atoms_muB": 0.0, "shift_of_the_oxide's_bands_eV_by_distance_from_that_interface": {"5 Å": -0.08, "8 Å": -0.08, "11 Å": -0.08, "15 Å": -0.07, "18 Å": -0.05}}, "r²SCAN": {"oxide_edges_nearest_the_defect_in_the_clean_stack_eV": {"valence": -2.64, "conduction": 1.52}, "those_edges_as_the_layer_of_defects_shifts_them_eV": {"valence": -2.71, "conduction": 1.45}, "peaks_that_it_adds_in_that_gap": "none found", "bader_electrons_gained_by_the_electrode": 0.99, "bader_charges": {"Ti14": 2.06, "Zr277": 2.66, "Zr276": 2.68}, "their_changes_from_the_clean_stack": {"Ti14": -0.01, "Zr277": 0.01, "Zr276": -0.01}, "spin_on_the_near_atoms_muB": 0.0, "shift_of_the_oxide's_bands_eV_by_distance_from_that_interface": {"5 Å": -0.07, "8 Å": -0.08, "11 Å": -0.08, "15 Å": -0.06, "18 Å": -0.05}}, "PBEsol": {"oxide_edges_nearest_the_defect_in_the_clean_stack_eV": {"valence": -2.29, "conduction": 1.3}, "those_edges_as_the_layer_of_defects_shifts_them_eV": {"valence": -2.35, "conduction": 1.24}, "peaks_that_it_adds_in_that_gap": "none found", "bader_electrons_gained_by_the_electrode": 0.93, "bader_charges": {"Ti14": 1.95, "Zr277": 2.55, "Zr276": 2.57}, "their_changes_from_the_clean_stack": {"Ti14": 0.0, "Zr277": 0.01, "Zr276": -0.01}, "spin_on_the_near_atoms_muB": 0.0, "shift_of_the_oxide's_bands_eV_by_distance_from_that_interface": {"5 Å": -0.06, "8 Å": -0.08, "11 Å": -0.08, "15 Å": -0.06, "18 Å": -0.05}}}, "run_times": ["search of the defect's forms with the learned potential PET-MAD, 5 runs (299 to 301 atoms): 90 to 532 s each on 16 vCPUs (AMD EPYC, Intel Xeon).", "relaxation with r²SCAN, 19 runs (299 to 301 atoms): 106 to 1,027 s each on 16 vCPUs (AMD EPYC, Intel Xeon).", "single point with r²SCAN, 12 runs (299 to 301 atoms): 220 to 1,042 s each on 32 vCPUs (AMD EPYC, Intel Xeon).", "relaxations with a learned potential, and not DFT, 5 runs (299 to 301 atoms): 10 to 18 s each on one shared H100.", "single point with HSE06, 6 runs (299 to 301 atoms): 207 to 890 s each on one H200.", "single point with LAK, 6 runs (299 to 301 atoms): 577 to 1,252 s each on 32 vCPUs (AMD EPYC, Intel Xeon).", "single point with PBEsol, 6 runs (299 to 301 atoms): 418 to 736 s each on 32 vCPUs (AMD EPYC).", "survey of an interstitial's places with the learned potential PET-MAD, 2 runs (301 atoms): 119 to 173 s each on 16 vCPUs (AMD EPYC)."]}